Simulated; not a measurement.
{"formula": "Tl2H2Se", "space_group": "C2/m", "property": "band gap", "method": {"name": "HSE06, without phonons or spin–orbit coupling, but for the values that name the coupling", "program": "dft", "known_error": "In our tests on 56 compounds of Tl, Pb or Bi, HSE06 without spin–orbit coupling missed the measured gap by 0.5 eV on average, and was usually too wide."}, "notes": ["The change that spin–orbit coupling makes to the gap is from HSE06 made self-consistent with it.", "In our tests on 16 gaps under 4 eV, HSE06 with the coupling was 0.2 eV narrower than measured on average, and it can be 1 eV narrower in an ionic crystal.", "Coordinates of k are in the reciprocal axes of the conventional cell."], "structure": {"cell": {"a": 7.239, "b": 4.181, "c": 9.579, "beta": 102.77}, "sites": [["Tl", "4i", 0.2768, 0, 0.8092], ["H", "4i", 0.4714, 0, 0.528], ["Se", "2a", 0, 0, 0]], "relaxed_in": "r²SCAN+rVV10", "starting_structure": "a calculated one from the Alexandria database"}, "values": {"band_gap_eV": 1.29, "gap_type": "indirect", "valence_top_at": "zone-boundary point k = (0, 0, 0.5)", "conduction_bottom_at": "zone-boundary point k = (1, 0, −0.5)", "least_direct_gap_eV": 1.95, "least_direct_gap_at": "zone-boundary point k = (1, 0, −0.5)", "band_gap_with_spin_orbit_eV": 1.1, "least_direct_gap_with_spin_orbit_eV": 1.79}, "ground_state": {"method": "r²SCAN+rVV10", "program": "dft", "energy_above_hull_meV_per_atom": 65, "band_gap_eV": 1.02, "band_gap_with_spin_orbit_eV": 0.85, "magnetic_order": "none"}, "run_times": {"this_property": ["HSE06 single point (5 atoms, 120 k-points): 22 s on 16 vCPUs (Intel Xeon).", "HSE06 single point with band energies (5 atoms, 30 k-points, bands at 1 k-point): 9 s on 16 vCPUs (Intel Xeon).", "HSE06+SOC single point with band energies (5 atoms, 30 k-points, bands at 1 k-point): 36 s on 16 vCPUs (Intel Xeon).", "Together these used 18 vCPU-minutes."]}}